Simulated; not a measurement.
{"property": "adsorption energy", "adsorbate": "Cl2", "adsorbate_name": "chlorine", "adsorbate_formula": "Cl2", "surface": "bare Pt(111)", "series": ["Adsorption of chlorinating gases on bare Pt(111), changing the gas", "Adsorption of Cl2 on the close-packed faces of bare metals, changing the metal"], "definition": "The energy of the slab with one adsorbate, less those of the relaxed clean slab and the free adsorbate, so that a negative one means binding. It has no zero-point, thermal or spin–orbit term.", "method": "Plane-wave PAW DFT, with a dipole correction and Gaussian smearing of 0.2 eV, extrapolated to none. r²SCAN+rVV10 relaxed the slabs at a cutoff of 570 eV with a Γ-centred 3×3 mesh. rev-vdW-DF2, vdW-DF2 and RPBE each relaxed the lowest structure and its references again, with no search of its own (so a looser form may be lower in it) and with the slab scaled to its own lattice, at 510 eV (570 for vdW-DF2). The free adsorbate is in a box, at Γ with 0.01 eV of smearing. The DFT code's cutoffs are the middle of a smooth edge, and its single points have its search for lower electronic states. The slab's runs have no spin.", "slab": "The slab was cut from the bulk crystal, with 4 atomic layers. The lowest 2 are held at the bulk's places. Its cell has 64 Pt, and one adsorbate on one side, which is 0.94 per nm².", "search": "The learned potential PET-MAD with D3 and another learned potential proposed poses from 208 starts and 24 further moves. DFT took a few steps in 9 trials, and went on to relax 3. The search was for the whole molecule, and didn't look for its reactions, whose products may lie much lower. Starts were put in contact, so a barrier may lie between the gas and a structure here.", "known_errors": "Against 21 measured energies of atoms, CH₃, CO and NO on late transition metals, most at a higher coverage than ours, r²SCAN+rVV10 failed our check. It missed them by 0.55 eV on average (23% of their mean), always binding too strongly, and changes between like cases by 0.14 eV (38%). The other methods' errors in the energies were 20% in rev-vdW-DF2, 8% in vdW-DF2 and 8% in RPBE. For CO and NO alone r²SCAN+rVV10's error was 51%, and it put CO on another site on 4 of 5 metals where it is measured on top. None of those adsorbates had Cl. Against the RPA on its own structures, on Cu, Ru, Mo and TiN, r²SCAN+rVV10 bound molecules more strongly by 0.42 eV on average (44%, in 38 cases), and atoms and radicals by 0.45 eV (12%, in 17). rev-vdW-DF2 did so by 21% and 13%. In 70 random cases, two searches that were at least as thorough as this one differed by over 0.05 eV in five (by up to 1.2 eV, or about 50%), and in a sixth only one of them found a minimum with the molecule whole. So a lower structure is missed in a few per cent or more. In 25 cases, 1.3 to 2 times the area moved the energy by 0.02 eV on average (1%), and 0.19 at most. On ten metallic faces two more held layers moved CO's and O's energies by 0.06 eV on average (2%), and by 0.13 at most.", "notes": ["The energies here count from the unsheared slab, with the crystal's own stacking."], "outcome": "No start stayed whole when DFT relaxed it, even one that began with no bond to the surface, so there is no value for the whole adsorbate. The rest is for the lowest product of those starts or of the same at other sites, which needn't be the lowest that there is.", "energy_of_that_product_eV": {"r²SCAN+rVV10": -3.22, "rev-vdW-DF2": -2.76, "vdW-DF2": -2.41, "RPBE": -1.88}, "agreement": "The 4 functionals agree on the sign. They span 1.34 eV, or 42% of r²SCAN+rVV10's value.", "in_r²SCAN+rVV10": {"geometry": {"about": "A bond here is a distance within 0.4 Å of the sum of two covalent radii, or 0.3 Å with H.", "binding": "It is split into 2 × Cl (bonded to the surface's Pt). Within the adsorbate 1 Cl–Cl bond opened.", "bonds_to_the_surface": {"adsorbate Cl to surface Pt": {"ang": [2.46, 2.46, 2.46, 2.46, 2.49, 2.49], "bond_index_ICOBI": [0.24, 0.24, 0.24, 0.24, 0.22, 0.22]}}, "height_of_its_lowest_Cl_over_the_outermost_Pt_ang": 1.8, "largest_move_in_the_slab_but_for_H_ang": {"Pt": 0.12}, "shortest_distance_to_its_periodic_images_ang": 5.55}, "rVV10's_term_within_the_whole_eV": -0.41, "bader_charges_e": {"net_on_the_adsorbate's_atoms": -0.63, "at_its_closest_bonds_before_and_after": {"adsorbate Cl": [0.0, -0.32], "surface Pt": [-0.05, 0.07]}}, "dipole_of_the_free_adsorbate_debye": 0.0, "work_function_clean_and_covered_eV": [5.82, 5.54], "d_band_centre_of_the_clean_site_from_the_fermi_level_eV": {"Pt": -2.36}, "other_relaxed_structures": [{"binding": "It is split into 2 × Cl (bonded to the surface's Pt). Within the adsorbate 1 Cl–Cl bond opened.", "energy_from_the_same_zero_eV": -3.18}], "structure": {"about": "In Å, from the slab's nearest atom, with z along the outward normal.", "cell_ang": [[11.102, 0.0, 0.0], [-5.551, 9.615, 0.0], [0.0, 0.0, 24.0]], "adsorbate": ["Cl -4.25 -5.62 1.80", "Cl -1.47 -0.81 1.80"], "nearest_atoms_of_the_slab": ["Pt 0.00 0.00 0.00", "Pt -4.21 -7.29 0.00", "Pt -2.78 -4.81 0.00", "Pt -1.44 -2.49 0.00", "Pt -2.96 0.05 0.00", "Pt -5.74 -4.76 0.00", "Pt -1.50 2.42 -0.06", "Pt -4.28 -2.39 -0.06", "Pt 1.35 -2.44 -0.01", "Pt -1.43 -7.24 -0.01"]}}, "as_the_other_functionals_relaxed_it": {"rev-vdW-DF2": {"lattice_longer_by_percent": 0.7, "bond_from_its_Cl_to_Pt_ang": 2.48}, "vdW-DF2": {"lattice_longer_by_percent": 4.9, "bond_from_its_Cl_to_Pt_ang": 2.51}, "RPBE": {"lattice_longer_by_percent": 1.7, "bond_from_its_Cl_to_Pt_ang": 2.51}}, "orbital_levels_from_the_vacuum_eV": {"about": "An empty level within 1.2 eV of the vacuum is left out.", "r²SCAN+rVV10": {"free_adsorbate": {"highest_filled": -7.58, "lowest_empty": -4.12}}}, "runs_below": "They are those on the slab with its adsorbate, and any that ran out of memory. The references' had like inputs, and are left out with their warnings. The first steps were stopped after six on purpose, which the DFT code can call a failure.", "run_times": ["relaxations with a learned potential, and not DFT (66 atoms): 30 s on one shared H100.", "search for poses with the learned potential PET-MAD-S 1.6.0 and D3 (66 atoms): 480 s on 16 vCPUs (AMD EPYC).", "r²SCAN+rVV10 first steps from several poses in the DFT code, 3 runs (66 atoms): 1,353 to 1,921 s each on 8 vCPUs (AMD EPYC, Intel Xeon).", "r²SCAN+rVV10 relaxation, 3 runs (66 atoms): 260 to 1,189 s each on 8 vCPUs (AMD EPYC, Intel Xeon).", "r²SCAN+rVV10 single point, 2 runs (66 atoms): 656 to 1,252 s each on 8 vCPUs (Intel Xeon).", "rev-vdW-DF2 relaxation (66 atoms): 227 s on 8 vCPUs (AMD EPYC).", "rev-vdW-DF2 single point (66 atoms): 179 s on 8 vCPUs (Intel Xeon).", "vdW-DF2 relaxation (66 atoms): 1,591 s on 8 vCPUs (Intel Xeon).", "vdW-DF2 single point (66 atoms): 142 s on 8 vCPUs (Intel Xeon).", "RPBE relaxation (66 atoms): 196 s on 8 vCPUs (AMD EPYC).", "RPBE single point (66 atoms): 107 s on 8 vCPUs (Intel Xeon)."]}